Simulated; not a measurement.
{"formula": "Li3Y3SnS8", "space_group": "R-3m", "property": "electric field gradients and quadrupole couplings", "method": {"name": "r²SCAN", "program": "dft", "known_error": "In our tests on 74 crystals, 83 quadrupole couplings of various elements lay typically 10% from the measured ones, and within 25% four times in five, though small ones can be far off."}, "notes": ["The gradients are for atoms at rest. Vzz is the tensor's principal value of largest size. A coupling is the size of eQVzz/h, for the isotope's tabulated quadrupole moment Q (Stone, IAEA, INDC(NDS)-0833, 2021). A site's number counts its element's sites in the structure's order.", "Spin–orbit coupling is left out, which can move the gradients at and beside Sn. In our tests it moved some heavy elements' by next to nothing, and Bi's in Bi₂Se₃ by over half.", "The remaining notes are on the crystal's structure and ground state.", "The gap in r²SCAN is typically 20 to 30% too narrow, by our tests."], "values": {"sites": {"Li": {"Vzz_1e21_V_per_m2": 0.03, "asymmetry": 0.05, "Vzz_axis": "at 72° to its shortest bond (to S)", "isotope": "7Li", "quadrupole_coupling_size_MHz": 0.029, "highest_NQR_line_MHz": 0.014}, "Y": {"Vzz_1e21_V_per_m2": 3.08, "asymmetry": 0.33}, "Sn": {"Vzz_1e21_V_per_m2": -1.34, "asymmetry": 0.0}, "S1": {"Vzz_1e21_V_per_m2": 0.128, "asymmetry": 0.0, "isotope": "33S", "quadrupole_coupling_size_MHz": 0.216, "highest_NQR_line_MHz": 0.108}, "S2": {"Vzz_1e21_V_per_m2": 7.93, "asymmetry": 0.01, "isotope": "33S", "quadrupole_coupling_size_MHz": 13.3, "highest_NQR_line_MHz": 6.65}}}, "structure": {"cell": {"a": 7.764, "c": 18.5}, "sites": [["Li", "9d", 0.5, 0, 0.5], ["Y", "9e", 0.5, 0, 0], ["Sn", "3a", 0, 0, 0], ["S", "6c", 0, 0, 0.251], ["S", "18h", 0.1568, 0.8432, 0.0809]], "relaxed_in": "r²SCAN", "starting_structure": "a calculated one from the Alexandria database"}, "ground_state": {"method": "r²SCAN", "program": "dft", "energy_above_hull_meV_per_atom": 14, "magnetic_order": "none"}, "notes_on_the_results": {"notes": ["Among the atoms of Li, Vzz lies along 3 different directions."]}, "run_times": {"this_property": ["r²SCAN single point with electric field gradients (15 atoms, 5×5×5 k-mesh): 18 s on 4 vCPUs (Intel Xeon)."]}}